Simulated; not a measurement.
{"formula": "PtAg5", "space_group": "Cmmm", "property": "Bader charges", "method": {"name": "r²SCAN, with Bader's analysis of the density", "program": "our DFT code", "known_error": "In our tests on over 100 crystals, our DFT code's and VASP's mean charges of an element differed by 0.01 e in the median, and by about 0.3 e at most, in perchlorates, where our DFT code's match a calculation with all the electrons."}, "notes": ["Sites are numbered by element in the order of the structure's list, and are given only where an element's atoms differ by 0.05 e or more.", "A Bader charge is not an oxidation state: in a salt it's usually smaller, and in an alloy it also counts how the atoms share the space.", "Our own script averages the atoms' charges, and gives any maximum of the density on a bond between two like atoms of a non-metal or metalloid to those atoms.", "Electrons between the atoms, as in an electride, count as an atom's unless the density has a maximum there.", "The values leave out spin–orbit coupling."], "values": {"mean_charges_e": {"Pt": -0.49, "Ag": 0.1}, "charges_of_unlike_sites_e": {"Ag1": 0.14, "Ag2": 0.09, "Ag3": 0.09}, "mean_basin_volumes_Å3": {"Pt": 19.6, "Ag": 16.3}}, "structure": {"cell": {"a": 4.079, "b": 12.133, "c": 4.083}, "sites": [["Pt", "2a", 0, 0, 0], ["Ag", "2c", 0.5, 0, 0.5], ["Ag", "4i", 0, 0.3344, 0], ["Ag", "4j", 0, 0.1645, 0.5]], "relaxed_in": "r²SCAN", "starting_structure": "a calculated one from the Alexandria database"}, "ground_state": {"method": "r²SCAN", "program": "our DFT code", "energy_above_hull_meV_per_atom": 14, "magnetic_order": "none"}, "run_times": {"this_property": ["Our DFT code, r²SCAN single point with Bader charges (6 atoms, 864 k-points): 24 s on 4 vCPUs (Intel Xeon)."]}}